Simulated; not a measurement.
{"series": "CHCHCHC(CH)CHC* → CCHCHC(CH)CHC* + H*, on the clean faces of conductors", "what_changes": "the face", "about": "These values are gathered from the members' own records, and the series may have further members that aren't given here. A pair of members is compared in the methods that have both. The methods disagree on it if two put it in opposite orders, each by more than any stated margin, and it's otherwise too close to tell if one is within that margin. Signs are counted likewise. A percentage is null where the mean size is within the margin. Agreement between methods doesn't show that they're right.", "quantities": [{"quantity": "the reaction's energy, in eV", "methods_and_checks": ["Plane-wave PAW DFT. rev-vdW-DF2 made the structures and vibrations, from starts that learned potentials proposed, and r²SCAN+rVV10, optB88-vdW and RPBE are single points on those structures. optB88-vdW is close kin to rev-vdW-DF2, so their agreement shows little, and RPBE has no dispersion, so it binds large fragments too weakly. A star marks what is adsorbed. Each fragment is alone in its cell on a clean face, where a film that grows is crowded and rough. Energies are electronic, with no zero-point energy unless they say so. Against 9 binding energies of H, O and small molecules on Ru, Rh and Ir, derived from measurements, the mean absolute error was 0.33 eV (29% of the mean size) in rev-vdW-DF2, 0.49 (43%) in r²SCAN+rVV10, 0.33 (29%) in optB88-vdW and 0.29 (25%) in RPBE. In rev-vdW-DF2, all of them were too strong. RPBE's error is mostly that of NH₃ and two alkanes, which it binds too weakly or not at all. In rev-vdW-DF2, 7 differences between them of over 0.2 eV (0.61 on average) were 25% off, and 100% had the right sign. So rev-vdW-DF2 missed our pass mark (0.2 eV and 25%, with differences under 50% off and 85% right in sign). Trends between faces are barely tested. No measured case had a halogen, a precursor or a large ligand, or was on Mo or a compound."], "members": [{"member": "Rh(111)", "rev-vdW-DF2": -0.14, "r²SCAN+rVV10": -0.21, "optB88-vdW": -0.07, "RPBE": -0.1}, {"member": "Ru(0001)", "rev-vdW-DF2": -0.34, "r²SCAN+rVV10": -0.38, "optB88-vdW": -0.31, "RPBE": -0.33}], "agreement": {"margin": 0.05, "all methods but RPBE": {"on_each_member's_sign": {"agree": 2, "disagree": 0}, "on_each_pair's_order": {"agree": 1, "disagree": 0}}, "all methods": {"on_each_member's_sign": {"agree": 2, "disagree": 0}, "on_each_pair's_order": {"agree": 1, "disagree": 0}}, "r²SCAN+rVV10 against rev-vdW-DF2": {"on_each_member's_sign": {"agree": 2, "disagree": 0}, "on_each_pair's_order": {"agree": 1, "disagree": 0}, "mean_difference": -0.055, "mean_absolute_difference_as_percent_of_the_mean_size": 22.9, "mean_absolute_difference_in_changes_between_members_as_percent_of_their_mean_size": 15.0}, "optB88-vdW against rev-vdW-DF2": {"on_each_member's_sign": {"agree": 2, "disagree": 0}, "on_each_pair's_order": {"agree": 1, "disagree": 0}, "mean_difference": 0.05, "mean_absolute_difference_as_percent_of_the_mean_size": 20.8, "mean_absolute_difference_in_changes_between_members_as_percent_of_their_mean_size": 20.0}, "RPBE against rev-vdW-DF2": {"on_each_member's_sign": {"agree": 2, "disagree": 0}, "on_each_pair's_order": {"agree": 1, "disagree": 0}, "mean_difference": 0.025, "mean_absolute_difference_as_percent_of_the_mean_size": 10.4, "mean_absolute_difference_in_changes_between_members_as_percent_of_their_mean_size": 15.0}}}, {"quantity": "the barrier, as the rise from the reactants to the highest of them, the top and the products, in eV", "methods_and_checks": ["Plane-wave PAW DFT. rev-vdW-DF2 made the structures and vibrations, from starts that learned potentials proposed, and r²SCAN+rVV10, optB88-vdW and RPBE are single points on those structures. optB88-vdW is close kin to rev-vdW-DF2, so their agreement shows little, and RPBE has no dispersion, so it binds large fragments too weakly. A star marks what is adsorbed. Each fragment is alone in its cell on a clean face, where a film that grows is crowded and rough. Energies are electronic, with no zero-point energy unless they say so. Against 15 barriers of small molecules on Ru, Rh, Ir and NiAl, derived from measurements (three are those of functionals that match molecular beams, one of them RPBE), the mean absolute error was 0.41 eV (46% of the mean size) in rev-vdW-DF2, 0.50 (55%) in r²SCAN+rVV10, 0.35 (39%) in optB88-vdW and 0.16 (18%) in RPBE. On average rev-vdW-DF2 put the 7 from the gas 0.56 eV (77%) too low, the 5 splittings on the surface 0.29 eV (31%) too low and the 3 recombinations 0.28 eV (22%) too high. In rev-vdW-DF2, 29 differences between them of over 0.2 eV (0.87 on average) were 58% off, and 86% had the right sign. So rev-vdW-DF2 missed our pass mark (0.2 eV and 25%, with differences under 50% off and 85% right in sign). RPBE met it. Trends between faces are barely tested. No measured case had a halogen, a precursor or a large ligand, or was on Mo or a silicide."], "members": [{"member": "Rh(111)", "rev-vdW-DF2": 0.44, "r²SCAN+rVV10": 0.41, "optB88-vdW": 0.51, "RPBE": 0.49}, {"member": "Ru(0001)", "rev-vdW-DF2": 0.25, "r²SCAN+rVV10": 0.25, "optB88-vdW": 0.27, "RPBE": 0.25}], "agreement": {"margin": 0.05, "all methods but RPBE": {"on_each_member's_sign": {"agree": 2, "disagree": 0}, "on_each_pair's_order": {"agree": 1, "disagree": 0}}, "all methods": {"on_each_member's_sign": {"agree": 2, "disagree": 0}, "on_each_pair's_order": {"agree": 1, "disagree": 0}}, "r²SCAN+rVV10 against rev-vdW-DF2": {"on_each_member's_sign": {"agree": 2, "disagree": 0}, "on_each_pair's_order": {"agree": 1, "disagree": 0}, "mean_difference": -0.015, "mean_absolute_difference_as_percent_of_the_mean_size": 4.3, "mean_absolute_difference_in_changes_between_members_as_percent_of_their_mean_size": 15.8}, "optB88-vdW against rev-vdW-DF2": {"on_each_member's_sign": {"agree": 2, "disagree": 0}, "on_each_pair's_order": {"agree": 1, "disagree": 0}, "mean_difference": 0.045, "mean_absolute_difference_as_percent_of_the_mean_size": 13.0, "mean_absolute_difference_in_changes_between_members_as_percent_of_their_mean_size": 26.3}, "RPBE against rev-vdW-DF2": {"on_each_member's_sign": {"agree": 2, "disagree": 0}, "on_each_pair's_order": {"agree": 1, "disagree": 0}, "mean_difference": 0.025, "mean_absolute_difference_as_percent_of_the_mean_size": 7.2, "mean_absolute_difference_in_changes_between_members_as_percent_of_their_mean_size": 26.3}}}]}